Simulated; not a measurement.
{"formula": "Ti2Ta4W", "space_group": "P-1", "property": "Bader charges", "method": {"name": "r²SCAN, with Bader's analysis of the density", "program": "our DFT code", "known_error": "In our tests on over 100 crystals, our DFT code's and VASP's mean charges of an element differed by 0.01 e in the median, and by about 0.3 e at most, in perchlorates, where our DFT code's match a calculation with all the electrons."}, "notes": ["A Bader charge is not an oxidation state: in a salt it's usually smaller, and in an alloy it also counts how the atoms share the space.", "Our own script averages the atoms' charges, and gives any maximum of the density on a bond between two like atoms of a non-metal or metalloid to those atoms.", "Electrons between the atoms, as in an electride, count as an atom's unless the density has a maximum there.", "The values leave out spin–orbit coupling."], "values": {"mean_charges_e": {"Ti": 0.97, "Ta": -0.23, "W": -1.02}, "mean_basin_volumes_Å3": {"Ti": 11.8, "Ta": 19.4, "W": 20.8}}, "structure": {"cell": {"a": 2.839, "b": 7.073, "c": 7.111, "alpha": 118.28, "beta": 97.7, "gamma": 96.83}, "sites": [["Ti", "2i", 0.4929, 0.7257, 0.5836], ["Ta", "2i", 0.1284, 0.5741, 0.8542], ["Ta", "2i", 0.2599, 0.1386, 0.7168], ["W", "1a", 0, 0, 0]], "relaxed_in": "r²SCAN", "starting_structure": "a calculated one from the Alexandria database"}, "ground_state": {"method": "r²SCAN", "program": "our DFT code", "energy_above_hull_meV_per_atom": 56, "magnetic_order": "none"}, "run_times": {"this_property": ["Our DFT code, r²SCAN single point with Bader charges (7 atoms, 833 k-points): 24 s on 16 vCPUs (AMD EPYC)."]}}